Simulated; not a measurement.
{"formula": "Zr3NiIr2Zn3", "space_group": "P-62m", "property": "orbital make-up of the electronic states", "method": {"name": "r²SCAN, with Löwdin's projections of the states", "program": "our DFT code", "known_error": "In our tests on 61 crystals, our DFT code and VASP agreed within 0.05 eV on a centre and 1 point on a share nine times in ten, but another choice of orbitals often changes a share by 10 to 60% of itself, and typically moves a centre by 0.1 eV, or by 0.3 for an early metal's d and 0.7 for a metal's p."}, "notes": ["Our DFT code projects the states on free atoms' orbitals, made orthogonal by Löwdin's method, and our own script averages over energy, so counts and shares are approximate.", "A shell's centre is the mean energy of the middle 80% of its filled states, over all its element's atoms, and its marks are the means around their 10% and 90% points. Its count includes its share of the bonds, so a formally empty shell has one too.", "In our tests against measurement (in arXiv:1505.05245 and arXiv:2007.11150), r²SCAN put the d states of Zn and Cd 1.6 to 3.2 eV too high.", "Energies are from the Fermi level, and states are counted down to −12 eV, or −17 for Zr 4d and Zn 3d. A shell may have gaps between its marks, so its centre is a mean and needn't be a level. Weight in a distant band can pull a mark far out, and the centre too.", "Densities of states are of both spins, and are converged to about 5%, except beside narrow peaks and in dips. Those at the Fermi level are averaged over about 0.1 eV, so beside a steep edge they take in its tail.", "The rest of the states lies in shells that aren't named, such as most elements' outer s, or in no orbital, as between the atoms. Most metals' empty p shells aren't projected on, so their neighbours' counts and shares take in part of that weight.", "These states are calculated without spin–orbit coupling, which would split Ir 5d."], "structure": {"cell": {"a": 7.059, "c": 3.442}, "sites": [["Zr", "3f", 0.4027, 0, 0], ["Ni", "1a", 0, 0, 0], ["Ir", "2d", "1/3", "2/3", 0.5], ["Zn", "3g", 0.7522, 0, 0.5]], "relaxed_in": "r²SCAN", "starting_structure": "a calculated one from the Open Quantum Materials Database"}, "values": {"filled_shells": {"Zr 4d": {"electrons_per_atom": 3.2, "centre_eV": -2.64, "lower_mark_eV": -5.4, "upper_mark_eV": -0.3}, "Ni 3d": {"electrons_per_atom": 9.0, "centre_eV": -1.78, "lower_mark_eV": -2.9, "upper_mark_eV": -1.0}, "Ir 5d": {"electrons_per_atom": 8.1, "centre_eV": -3.15, "lower_mark_eV": -4.7, "upper_mark_eV": -1.6}, "Zn 3d": {"electrons_per_atom": 9.9, "centre_eV": -7.24, "lower_mark_eV": -7.5, "upper_mark_eV": -6.9}}, "states_at_the_fermi_level_per_eV_per_atom": 0.66, "mean_states_per_eV_per_atom_in_ranges_from_the_fermi_level": {"−1.5 to 0 eV": 0.64, "−0.3 to 0 eV": 0.66, "0 to 0.3 eV": 0.75, "0 to 1.5 eV": 0.49}, "shares_at_the_fermi_level_percent": {"Zr 4d": 50, "Ir 5d": 12, "Ni 3d": 7, "Zn 3d": 1, "the rest": 30}, "states_at_the_fermi_level_per_eV_per_atom_of_its_element": {"Zr 4d": 0.99, "Ni 3d": 0.44, "Ir 5d": 0.36, "Zn 3d": 0.013}}, "ground_state": {"method": "r²SCAN", "program": "our DFT code", "energy_above_hull_meV_per_atom": 39, "magnetic_order": "none"}, "notes_on_the_results": {"notes": ["Within 1.5 eV of the Fermi level the density of states, per eV and atom and averaged over about 0.1 eV, is highest (1.58) at the lower end of that range. Within 1.5 eV of the Fermi level it is lowest (0.24) at +0.95 eV."]}, "run_times": {"this_property": ["Our DFT code, r²SCAN single point with density of states (9 atoms, 360 k-points, 2,299-point k-mesh for the density of states): 16 s on 16 vCPUs (AMD EPYC)."]}}